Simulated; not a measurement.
{"formula": "BaSbO(BO3)", "space_group": "Pnma", "property": "point defect", "of": {"defect": "interstitial H"}, "method": {"name": "r²SCAN supercell at one k-point, searched from several starting structures in PBEsol, relaxed in VASP, given its energies by single points in our DFT code, corrected for its size, and set against HSE06's band edges", "program": "VASP 6.6.1 for the supercells' structures, with our DFT code for their energies, our DFT code for the band edges and the permittivity, and pydefect 0.10.1 for the correction", "known_error": "Hydrogen's levels were 0.07 eV from measured ones on average in eight semiconductors, though in wide gaps it came out deep where a shallow state is also seen; formation energies were 0.5 eV off for Schottky and Frenkel pairs, nearly all in halides, and a like calculation of neutral oxygen vacancies was 0.8 eV off. All those tests but the oxygen vacancies' had VASP's energies for the supercells, and not our DFT code's. The cells weren't relaxed again in our DFT code, which would usually change the energies only slightly."}, "notes": ["Charges from +1 to −1 were calculated, in a supercell of 56 atoms whose images lie 10.0 Å apart. There, at one mean-value k-point, away from Γ, VASP relaxed eleven defect structures with PBEsol, and then, with r²SCAN, the best at each charge that the defect held. A relaxation stops, often at its first step in the second functional, once it is predicted to gain under 4 meV more in the first or 8 meV in the second, and that gain is counted. One that runs out of steps may have up to 50 meV left. The size correction (after Kumagai and Oba) uses a static permittivity of 7 to over 200 by axis.", "Only its likeliest places were calculated, so a lower one may have been missed. Only the nearest neighbours are listed, so longer bonds may be left out. HSE06 often makes so wide a gap too narrow, by a few tenths of an eV or, in the widest, by over 2 eV, so levels may lie further from one edge or both than is given, and one just inside the true gap may be missed. The edges' error also passes into the formation energies of charged states, and of those with a shallow or localised carrier.", "The remaining notes are on the crystal's structure and ground state.", "The gap in r²SCAN is typically 20 to 30% too narrow, by our tests."], "structure": {"cell": {"a": 8.662, "b": 5.076, "c": 9.824}, "sites": [["Ba", "4c", 0.0063, 0.25, 0.1883], ["Sb", "4c", 0.1964, 0.25, 0.5523], ["B", "4c", 0.298, 0.25, 0.9511], ["O", "4c", 0.3036, 0.25, 0.0908], ["O", "4c", 0.4132, 0.25, 0.5802], ["O", "8d", 0.2061, 0.5101, 0.3856]], "relaxed_in": "r²SCAN", "starting_structure": "a guess, made by putting other elements into another crystal's structure, and relaxing or resizing it with learned potentials"}, "values": {"host_band_gap_eV": 4.83, "stable_charges": [1, -1], "transition_levels": [{"charges": "+1/-1", "above_valence_band_eV": 3.21, "below_conduction_band_eV": 1.63}], "formation_energy_with_fermi_level_at_valence_band_top_eV": {"+1": -1.85, "0": 2.02, "-1": 4.56}, "formation_energy_with_fermi_level_in_mid_gap_eV": 0.56, "growth_for_these_energies": {"favours_the_defect": "most", "chemical_potentials_from_elements_at_0_K_eV": {"H": -0.71}, "in_equilibrium_with": ["H₂ gas at 1000 K and 1 bar"]}}, "ground_state": {"method": "r²SCAN", "program": "our DFT code", "energy_above_hull_meV_per_atom": 0, "magnetic_order": "none"}, "notes_on_the_results": {"notes": ["Aligned by the mean electrostatic potential, HSE06's valence-band top lies 0.50 eV below r²SCAN's, and its conduction-band bottom 0.27 eV above r²SCAN's, whose gap is 4.06 eV with the supercell's settings. These values leave out spin–orbit coupling, which narrows the ground state's gap by 0.02 eV. Unless it is said below, a deep level stays put while those edges move, so its depth changes by that edge's shift.", "The formation energies and levels are from single points in our DFT code with r²SCAN, at the same k-point, on the structures that VASP relaxed: the perfect cell's and the defect's at charges of +1, 0 and −1. The elements' energies are our DFT code's too, as the chemical potentials are. The structures, the spins and the orbitals that decide which states count are VASP's. So are r²SCAN's own gap and band edges above.", "The level (+1/−1) takes more than one electron at once (negative U), and there the charge 0 lies 0.66 eV higher.", "At a charge of +1, it has 1 O at 0.99 Å. At a charge of −1, it has 1 Sb at 1.79 Å.", "H₂ is taken as no richer than at 1000 K and 1 bar, and all else is at 0 K. Steam and hydrogen's other gaseous compounds are counted only as solids at 0 K, so in a crystal that hydrogen reduces easily the true formation energy is higher. With the Fermi level less than 1.85 eV above the valence-band top, or less than 0.27 eV below the conduction-band bottom, its energy is below zero, so it would form until it had pushed the Fermi level back."]}, "run_times": {"this_property": ["Our DFT code, r²SCAN single point (28 atoms, 24 k-points): 21 s on 4 vCPUs (Intel Xeon).", "Our DFT code, HSE06 single point with band energies (28 atoms, 18 k-points, bands at 3 k-points): 99 s on 16 vCPUs (Intel Xeon).", "Our DFT code, r²SCAN single point with band energies (28 atoms, 54 k-points, bands at 4 k-points): 33 s on 4 vCPUs (Intel Xeon).", "Our DFT code, r²SCAN DFPT Γ-point phonons, permittivity and Born charges with their ground state (28 atoms, 24 k-points, further k-points of its own for the field's response): 96 s on 16 vCPUs (Intel Xeon).", "pydefect, finite-size charge corrections, 13 runs: 3 to 5 s each on 4 vCPUs, summing to 53 s.", "Our DFT code, r²SCAN single point, 4 runs (1 k-point): from 16 s (57 atoms, charged cell) to 30 s (56 atoms) on 4 vCPUs (Intel Xeon), summing to 89 s.", "Its runs, timed or not, include those on the perfect crystal, and any on an element, but not those behind its hull of competing phases."]}}